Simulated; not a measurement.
{"formula": "SnTe", "space_group": "Pnma", "property": "orbital make-up of the electronic states", "method": {"name": "r²SCAN+rVV10, with Löwdin's projections of the states", "program": "our DFT code", "known_error": "In our tests on 61 crystals, our DFT code and VASP agreed within 0.05 eV on a centre and 1 point on a share nine times in ten, but another choice of orbitals often changes a share by 10 to 60% of itself, and typically moves a centre by 0.1 eV, or by 0.3 for an early metal's d and 0.7 for a metal's p."}, "notes": ["Our DFT code projects the states on free atoms' orbitals, made orthogonal by Löwdin's method, and our own script averages over energy, so counts and shares are approximate.", "A shell's centre is the mean energy of the middle 80% of its filled states, over all its element's atoms, and its marks are the means around their 10% and 90% points. Its count includes its share of the bonds, so a formally empty shell has one too.", "Energies are from the valence-band top, and states are counted down to −17 eV. A shell may have gaps between its marks, so its centre is a mean and needn't be a level. Weight in a distant band can pull a mark far out, and the centre too.", "The shares of the highest filled and the lowest empty state are means over any states that are degenerate with them. Those within 0.3 eV can differ, since a flatter band nearby can outweigh that state.", "The rest of the states lies in shells that aren't named, such as most elements' outer s, or in no orbital, as between the atoms.", "These states are calculated without spin–orbit coupling, which would split Sn 5p and Te 5p."], "caution": "The crystal's structure or ground state is in some doubt; see the notes after the results.", "structure": {"cell": {"a": 12.255, "b": 4.429, "c": 4.748}, "sites": [["Sn", "4c", 0.12, 0.25, 0.0922], ["Te", "4c", 0.358, 0.25, 0.0112]], "relaxed_in": "r²SCAN+rVV10", "starting_structure": "a calculated one from the Open Quantum Materials Database"}, "values": {"filled_shells": {"Sn 5s": {"electrons_per_atom": 1.8, "centre_eV": -6.24, "lower_mark_eV": -9.4, "upper_mark_eV": -1.3}, "Sn 5p": {"electrons_per_atom": 2.0, "centre_eV": null, "lower_mark_eV": null, "upper_mark_eV": -1.2}, "Te 5s": {"electrons_per_atom": 1.8, "centre_eV": -11.27, "lower_mark_eV": -12.3, "upper_mark_eV": -7.3}, "Te 5p": {"electrons_per_atom": 4.3, "centre_eV": -2.71, "lower_mark_eV": -6.2, "upper_mark_eV": -1.0}}, "shares_within_0.3_eV_of_the_valence_band_top_percent": {"Te 5p": 67, "Sn 5s": 18, "Sn 5p": 12, "Te 5s": 1, "the rest": 2}, "shares_within_0.3_eV_of_the_conduction_band_bottom_percent": {"Sn 5p": 75, "Te 5p": 9, "Sn 5s": 7, "Te 5s": 5, "the rest": 4}, "shares_of_the_highest_filled_state_percent": {"Te 5p": 73, "Sn 5s": 18, "Sn 5p": 8, "the rest": 2}, "shares_of_the_lowest_empty_state_percent": {"Sn 5p": 79, "Te 5p": 6, "Sn 5s": 6, "Te 5s": 5, "the rest": 4}}, "ground_state": {"method": "r²SCAN+rVV10", "program": "our DFT code", "energy_above_hull_meV_per_atom": 13, "magnetic_order": "none"}, "notes_on_the_results": {"notes": ["Part of Sn 5p lies far down, among the s bands, which pull its lower mark down to −10.3 eV, and can pull its centre too, which comes out at −3.51 eV, so neither is given as a value.", "The remaining notes are on the crystal's structure and ground state.", "The crystal lies 13 meV per atom above another structure of this formula, a measured one (COD 4031692) in space group Fm-3m.", "In r²SCAN+rVV10, a gap as narrow as this crystal's is often half the real one, or less."]}, "run_times": {"this_property": ["Our DFT code, r²SCAN+rVV10 single point with density of states (8 atoms, 126 k-points, 780-point k-mesh for the density of states): 10 s on 16 vCPUs (AMD EPYC)."]}}